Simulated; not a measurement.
{"formula": "La4Sb2PTe", "space_group": "P2/m", "property": "plasma frequency and Fermi velocity", "method": {"name": "r²SCAN+rVV10", "program": "The DFT code and BoltzTraP2 26.3.1", "known_error": "In our tests on 28 metals, its plasma frequencies missed the measured ones by 13% in the median and were mostly too high, most of all in the magnets Fe and FeSn, at 1.7 and 2.6 times the measured."}, "notes": ["BoltzTraP2 interpolated the bands from 562 irreducible k-points. The sums over the Fermi surface are at 300 K, without spin–orbit coupling. The plasma frequency is Drude's, unscreened. All electrons are taken to have one mean free path λ, which isn't calculated. Correlations that make electrons heavier are left out."], "structure": {"cell": {"a": 7.804, "b": 4.511, "c": 7.857, "beta": 109.35}, "sites": [["La", "2m", 0.2621, 0, 0.7664], ["La", "2n", 0.2535, 0.5, 0.2372], ["Sb", "1a", 0, 0, 0], ["Sb", "1f", 0, 0.5, 0.5], ["P", "1e", 0.5, 0.5, 0], ["Te", "1g", 0.5, 0, 0.5]], "relaxed_in": "r²SCAN+rVV10", "starting_structure": "a calculated one from the Alexandria database"}, "values": {"plasma_frequency_eV": 3.13, "rms_fermi_velocity_1e5_m_per_s": 6.62, "resistivity_times_mean_free_path_1e-16_ohm_m2": 33.3, "lowest_plasma_frequency_eV": 3.03, "highest_plasma_frequency_eV": 3.19, "resistivity_times_mean_free_path_along_best_axis_1e-16_ohm_m2": 32.0, "resistivity_times_mean_free_path_along_worst_axis_1e-16_ohm_m2": 35.4}, "ground_state": {"method": "r²SCAN+rVV10", "program": "dft", "energy_above_hull_meV_per_atom": 44, "magnetic_order": "none"}, "notes_on_the_results": {"notes": ["The plasma frequency is 3.19 eV at 7° from [101], 3.17 along b and 3.03 at 6° from [10−1], with a root mean square of 3.13. On their own k-mesh, these sums have 0.28 states per eV and atom at the Fermi level.", "The resistivity times λ is 32.0 × 10⁻¹⁶ Ω m² at 4° from [101], 32.8 along b and 35.4 at 3° from [10−1], with a harmonic mean of 33.3."]}, "run_times": {"this_property": ["r²SCAN+rVV10 single point with band energies, 5 runs (8 atoms, 168 k-points): from 13 s (bands at 78 k-points) to 21 s (bands at 562 k-points) on 16 vCPUs (AMD EPYC), summing to 84 s.", "BoltzTraP2, band interpolation and Boltzmann transport, 3 runs (8 atoms, 2 bands): from 2 s (78 irreducible k-points) to 3 s (562 irreducible k-points) on 4 vCPUs (Intel Xeon), summing to 8 s.", "Together these used 23 vCPU-minutes."]}}